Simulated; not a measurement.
{"step": "AlH2Br* → AlH2* + Br*", "face": "Al₃Ta(110)", "about": "Part of a network of reactions for the thermal atomic layer deposition of Al3Ta on itself. The slab was cut from the crystal at rev-vdW-DF2's lattice (a = 3.846, c = 8.550 Å), and is 8.1 Å thick, with its lowest 57% of atoms held and Al outermost. In rev-vdW-DF2 it had the lowest surface energy of 23 endings of 9 low-index faces that aren't polar, each in its smallest cell, at chemical potentials midway between those of the film's equilibria with its two neighbouring solids. In rev-vdW-DF2's tests of this slab with Cl, CO and an adatom, a finer k-mesh than the energies' moved an energy of adsorption by up to 0.01 eV (0.7%), a wider cell (where the site was the same) by 0.01 eV (0.6%), and more held layers by 0.04 eV (2.3%), where the percentages are of those energies' mean size.", "method": "Plane-wave PAW DFT in our DFT code. rev-vdW-DF2 made the structures and vibrations, from starts that learned potentials proposed, and r²SCAN+rVV10, optB88-vdW and RPBE are single points on those structures. optB88-vdW is close kin to rev-vdW-DF2, so their agreement shows little, and RPBE has no dispersion, so it binds large fragments too weakly. A star marks what is adsorbed. Each fragment is alone in its cell on a clean face, where a film that grows is crowded and rough. Energies are electronic, with no zero-point energy unless they say so. The slab is Al66Ta18, with its lowest 48 atoms held, in a cell of 1.40 nm² by 25 Å, with a dipole correction. Its k-mesh is 2×2 shifted for structures and 3×3 for energies, which are extrapolated from a Gaussian smearing of 0.2 eV. Each energy had a search for lower electronic states. rev-vdW-DF2's also tested for a magnet, and the other methods have spin only where it found one. Wavenumbers are with the slab held still, so by the reduced mass the stretch of a bond to one of its atoms is too low, by up to about half where that atom is much the lighter. Reactants and products are each at their lowest found, and apart, from runs that aren't among those timed here. Free molecules and solids were relaxed in rev-vdW-DF2 too, in cells and meshes of their own, and each method has one cutoff for them and the slab. Atoms count as bonded within 1.22 times the sum of their covalent radii plus 0.1 Å, and hollows of different stacking aren't told apart.", "search": "The learned potential PET-MAD began 18 scans and 40 guesses with the bonds half made, and refined the lowest, which it also tried at 24 other places. Another learned potential climbed from 32 copies of the lowest tops. DFT tried 3 of the lowest paths, and a lower one may exist. Moves between sites and conformers are taken to be faster than the step. One calculator jumped between all these structures, which is the likely cause of any warning on its trajectory's energy.", "known_errors": ["Against 15 barriers of small molecules on Ru, Rh, Ir and NiAl, derived from measurements (three are those of functionals that match molecular beams, one of them RPBE), the mean absolute error was 0.41 eV (46% of the mean size) in rev-vdW-DF2, 0.50 (55%) in r²SCAN+rVV10, 0.35 (39%) in optB88-vdW and 0.16 (18%) in RPBE. On average rev-vdW-DF2 put the 7 from the gas 0.56 eV (77%) too low, the 5 splittings on the surface 0.29 eV (31%) too low and the 3 recombinations 0.28 eV (22%) too high. In rev-vdW-DF2, 29 differences between them of over 0.2 eV (0.87 on average) were 58% off, and 86% had the right sign. So rev-vdW-DF2 missed our pass mark (0.2 eV and 25%, with differences under 50% off and 85% right in sign). RPBE met it. Trends between faces are barely tested. No measured case had a halogen, a precursor or a large ligand, or was on Mo or a silicide.", "In all 26 whole reactions that were checked against tabulated enthalpies (of metal halides, carbonyls and RuO₄), all four methods put the way from the gaseous precursor to the film too far uphill, by a mean 1.6 to 1.9 eV a molecule (47% to 57% of the mean size). Their spread doesn't show this error, and how it's shared among the steps is unknown.", "A random 162 steps were searched again on PET-MAD alone, about three times as hard and from another seed. In rev-vdW-DF2 its top was over 0.1 eV lower (about 14% of a typical barrier) in 24, and that much higher in 11. Only 10 of the lower ones were converged saddles that lead to the products, and those were at most 0.5 eV lower.", "As a test of the program alone, VASP made r²SCAN+rVV10 single points on the same structures for 1099 steps of smaller fragments without spin. Its barriers differed from our DFT code's by a mean 0.004 eV (0.6% of their mean size), and by at most 0.03."], "outcome": "The top is a saddle that was converged on DFT's forces, with a negative curvature along its mode. DFT relaxations from its two sides gave the structures before and after it. Those could stop at 0.05 eV/Å, so either may be a shelf and no true minimum.", "top_above_the_reactants_eV": {"rev-vdW-DF2": 0.58, "r²SCAN+rVV10": 0.7, "optB88-vdW": 0.56, "RPBE": 0.58, "range": "0.14 eV, 23% of their mean size (0.14 eV without RPBE)"}, "top_above_the_free_molecule_eV": {"rev-vdW-DF2": -1.6, "r²SCAN+rVV10": -1.74, "optB88-vdW": -1.57, "RPBE": -1.09, "range": "0.65 eV, 43% of their mean size (0.17 eV without RPBE)", "signs": "agree"}, "reaction_energy_eV": {"rev-vdW-DF2": 0.48, "r²SCAN+rVV10": 0.59, "optB88-vdW": 0.49, "RPBE": 0.49, "range": "0.11 eV, 21% of their mean size (0.11 eV without RPBE)", "signs": "agree"}, "rates": {"about": "By transition-state theory, at kT/h over the highest in free energy of the top and the two sides, with no tunnelling, diffusion or count of equivalent paths. Where two fragments meet, a constant is per site, and is to be multiplied by both coverages. The adsorbate's atoms vibrate harmonically on a rigid slab, with imaginary modes and those under 50 cm⁻¹ raised to that, which understates the entropy of what is loosely bound.", "°C": [200, 300, 400], "forward": {"rev-vdW-DF2_zero_point_change_to_the_top_eV": -0.04, "rev-vdW-DF2_prefactor_over_the_top_at_300_°C_per_s": "5.3e+12", "log10_rate_constant_per_s": {"rev-vdW-DF2": [7.0, 8.0, 8.8], "r²SCAN+rVV10": [5.6, 6.9, 7.8], "optB88-vdW": [7.2, 8.2, 8.9], "RPBE": [6.9, 8.0, 8.7], "range": [1.6, 1.3, 1.1], "range_without_RPBE": [1.6, 1.3, 1.1]}}, "backward": {"rev-vdW-DF2_zero_point_change_to_the_top_eV": 0.0, "rev-vdW-DF2_prefactor_over_the_top_at_300_°C_per_s": "1.3e+12", "log10_rate_constant_per_s": {"rev-vdW-DF2": [11.1, 11.2, 11.4], "r²SCAN+rVV10": [10.9, 11.1, 11.3], "optB88-vdW": [11.4, 11.5, 11.6], "RPBE": [11.1, 11.3, 11.4], "range": [0.5, 0.4, 0.3], "range_without_RPBE": [0.5, 0.4, 0.3]}}, "from_the_gas": {"about": "Of an ideal gas that is trapped at every collision, and then either leaves or takes this step, on 15 sites a nm².", "collisions_per_site_and_s_at_10_Pa": [7700.0, 7000.0, 6500.0], "log10_chance_per_collision": {"rev-vdW-DF2": [0.0, 0.0, 0.0], "r²SCAN+rVV10": [0.0, 0.0, 0.0], "optB88-vdW": [0.0, 0.0, 0.0], "RPBE": [0.0, 0.0, 0.0], "range": [0.0, 0.0, 0.0], "range_without_RPBE": [0.0, 0.0, 0.0]}}}, "in_rev-vdW-DF2": {"apart": {"AlH2Br*": "Al to 2 Al and 1 Ta; H to 1 Al (×2)", "AlH2*": "Al to 3 Al and 1 Ta; H to 1 Al", "Br*": "Br to 2 Al"}, "along_the_path": {"before": {"eV_against_the_top_on_the_structures_mesh": -0.44, "parting_Al1–Br2_Å": 2.5, "bonded": "Al to 3 Al and 1 Ta; Br to 1 Al; H to 1 Al"}, "top": {"eV_against_the_top_on_the_structures_mesh": 0.0, "parting_Al1–Br2_Å": 4.67, "bonded": "Al to 3 Al and 1 Ta; Br to 1 Al; H to 1 Al"}, "after": {"eV_against_the_top_on_the_structures_mesh": -0.11, "parting_Al1–Br2_Å": 5.71, "bonded": "Al to 3 Al and 1 Ta; Br to 2 Al; H to 1 Al"}}, "at_the_top": {"bonds_to_the_slab_Å": {"Al1–Al(s)": [2.63, 2.89, 3.06], "Al1–Ta(s)": [2.68], "Br2–Al(s)": [2.37], "H4–Al(s)": [1.74]}, "own_bonds_Å": {"Al1–H3": 1.59, "Al1–H4": 1.8}, "bader_charge_e": -1.1, "bader_charges_e": {"Al1": 1.22, "Br2": -0.78, "H3": -0.68, "H4": -0.86}, "work_function_eV": {"clean": 4.01, "with_it": 4.63}, "d_band_centre_of_the_bonded_atoms_when_clean_eV": 0.47, "largest_move_of_a_slab_atom_Å": 0.21, "wavenumbers_cm-1": "14i 36 105 168 191 271 323 467 487 1140 1325 1861", "structure_Å": "Al1 0.00 0.00 1.41; Br2 -4.16 -1.76 2.57; H3 -0.41 0.42 2.89; H4 1.14 -1.35 1.76; Ta(s) -0.23 0.29 -1.25; Al(s) 1.22 -1.94 0.12; Al(s) -1.59 -1.92 -0.05; Al(s) 1.17 2.45 -0.01; Al(s) -4.29 -1.85 0.21"}}, "notes": ["No barrier was sought between the gas and its adsorbed state."], "run_times": ["a search for a fragment's poses with the learned potential PET-MAD (88 atoms): 267 s on 16 vCPUs (Intel Xeon).", "a search for a step's saddles with the learned potential PET-MAD (88 atoms): 898 s on 16 vCPUs (AMD EPYC).", "rev-vdW-DF2 search for a saddle and its ends in our DFT code, with the learned potential PET-MAD choosing the steps (88 atoms): 1,112 s on 16 vCPUs (AMD EPYC).", "rev-vdW-DF2 relaxation of a slab in our DFT code (84 atoms): 35 s on 16 vCPUs (AMD EPYC).", "rev-vdW-DF2 single point on a slab in our DFT code, with a search for lower electronic states, 3 runs (84 to 88 atoms): 18 to 240 s each on 16 vCPUs (AMD EPYC).", "r²SCAN+rVV10 single point on a slab in our DFT code, with a search for lower electronic states, 2 runs (84 to 88 atoms): 126 to 148 s each on 16 vCPUs (AMD EPYC).", "optB88-vdW single point on a slab in our DFT code, with a search for lower electronic states, 2 runs (84 to 88 atoms): 29 to 50 s each on 16 vCPUs (AMD EPYC).", "RPBE single point on a slab in our DFT code, with a search for lower electronic states, 2 runs (84 to 88 atoms): 28 to 40 s each on 16 vCPUs (AMD EPYC).", "searches for saddles and their ends with a learned potential, and not DFT (88 atoms): 16 s on one shared H100.", "rev-vdW-DF2 force constants of an adsorbate by finite differences in our DFT code (88 atoms): 521 s on 16 vCPUs (Intel Xeon)."]}